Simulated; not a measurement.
{"formula": "Na2Co(SeO4)2·2H2O", "space_group": "P-1", "property": "orbital make-up of the electronic states", "method": {"name": "r²SCAN+U (U = 2.3 eV on Co), with Löwdin's projections of the states", "program": "our DFT code", "known_error": "In our tests on eleven compounds of Cr to Ni, VASP's U, which acts on other orbitals than our DFT code's, gave the d states 1 to 9 points more of the valence edge, in one made the lowest empty state another band's, and moved the d states' centre up by up to 0.4 eV and the anion's p down by up to 0.6 in the five where those were compared, while another choice of orbitals often changes a share by 10 to 60% of itself."}, "notes": ["Our DFT code projects the states on free atoms' orbitals, made orthogonal by Löwdin's method, and our own script averages over energy, so counts and shares are approximate.", "A shell's centre is the mean energy of the middle 80% of its filled states, over all its element's atoms, and its marks are the means around their 10% and 90% points. Its count includes its share of the bonds, so a formally empty shell has one too.", "What a shell has below the lowest energy that is counted, as in the 2s bands of N, O and F, is left out, so its count can be short.", "Energies are from the valence-band top, and states are counted down to −12 eV. A shell may have gaps between its marks, so its centre is a mean and needn't be a level. Weight in a distant band can pull a mark far out, and the centre too.", "The U lowers the filled states of the shell that it acts on and raises the empty ones, so these figures depend on its size.", "The shares of the highest filled and the lowest empty state are means over any states that are degenerate with them. Those within 0.3 eV can differ, since a flatter band nearby can outweigh that state.", "These states are calculated without spin–orbit coupling, which would split Se 4p.", "The remaining notes are on the crystal's structure and ground state.", "In our tests on oxides, the gap in r²SCAN with a U missed measured ones by 0.5 eV on average, and was about as often too wide as too narrow.", "r²SCAN+U can choose the wrong magnetic order, or give one to a crystal that really has none."], "caution": "Some of these results are doubtful; see the notes after them.", "values": {"filled_shells": {"Co 3d": {"electrons_per_atom": 7.2, "centre_eV": -2.07, "lower_mark_eV": -5.0, "upper_mark_eV": -0.1}, "H 1s": {"electrons_per_atom": 0.4, "centre_eV": -7.64, "lower_mark_eV": -8.8, "upper_mark_eV": -4.7}, "Se 4p": {"electrons_per_atom": 1.4, "centre_eV": -5.9, "lower_mark_eV": -6.7, "upper_mark_eV": -3.9}, "O 2p": {"electrons_per_atom": 5.0, "centre_eV": -3.17, "lower_mark_eV": -7.0, "upper_mark_eV": -1.1}}, "shares_within_0.3_eV_of_the_valence_band_top_percent": {"Co 3d": 78, "O 2p": 20, "the rest": 1}, "shares_within_0.3_eV_of_the_conduction_band_bottom_percent": {"Co 3d": 39, "O 2p": 19, "H 1s": 1, "the rest": 41}, "shares_of_the_highest_filled_state_percent": {"Co 3d": 74, "O 2p": 25, "the rest": 1}, "shares_of_the_lowest_empty_state_percent": {"O 2p": 24, "Co 3d": 5, "H 1s": 3, "the rest": 68}}, "structure": {"cell": {"a": 5.526, "b": 5.939, "c": 7.172, "alpha": 108.56, "beta": 98.63, "gamma": 107.51}, "sites": [["Na", "2i", 0.3442, 0.7186, 0.2504], ["Co", "1a", 0, 0, 0], ["H", "2i", 0.0807, 0.1554, 0.7012], ["H", "2i", 0.14, 0.1218, 0.3905], ["Se", "2i", 0.3289, 0.6663, 0.7601], ["O", "2i", 0.0695, 0.9584, 0.2721], ["O", "2i", 0.0787, 0.6626, 0.8647], ["O", "2i", 0.2843, 0.3656, 0.6281], ["O", "2i", 0.3509, 0.8314, 0.6167], ["O", "2i", 0.4023, 0.228, 0.0489]], "relaxed_in": "r²SCAN+U (U = 2.3 eV on Co)", "starting_structure": "a measured one from the Crystallography Open Database"}, "ground_state": {"method": "r²SCAN+U", "program": "our DFT code", "energy_above_hull_meV_per_atom": 0, "magnetic_order": "antiferromagnetic"}, "notes_on_the_results": {"notes": ["The rest of the states lies in shells that aren't named, such as most elements' outer s, or in no orbital, as between the atoms. At the conduction-band bottom it is so large that the named shells are a poor description. Most metals' empty p shells aren't projected on, so their neighbours' counts and shares take in part of that weight.", "The remaining notes are on the crystal's structure and ground state.", "The electrons with a U may settle in several states, and this is the lowest that a search found in this cell."]}, "run_times": {"this_property": ["Our DFT code, r²SCAN+U single point with density of states (38 atoms, 60 k-points, 480-point k-mesh for the density of states, spin-polarised): 4.0 min on 16 vCPUs (AMD EPYC)."]}}